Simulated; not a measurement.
{"formula": "CdCr2Se4", "space_group": "Fd-3m", "property": "the elastic constants, and the bulk, shear and Young's moduli", "method": {"name": "small strains, starting from the crystal as relaxed in vdW-DF-cx", "program": "VASP 6.6.1", "run_in": "vdW-DF-cx", "as_run": ["VASP strained the relaxed crystal, in vdW-DF-cx."], "in_general": "The cell is strained slightly along each independent direction, its atoms are relaxed, and the elastic constants are read from the stresses, in the ground state's own method and magnetic order. The moduli are Hill's means for a dense polycrystal at 0 K. They say how a perfect crystal gives at first, and nothing of when it yields or breaks. Our DFT code, VASP or ABINIT gives the forces and stresses, and our own scripts fit the constants to them. Outside our DFT code they also relax the atoms, and they correct VASP's stress for its cutoff."}, "notes": ["VASP strained the relaxed crystal, in vdW-DF-cx."], "values": {"bulk_modulus_in_GPa": 73, "shear_modulus_in_GPa": 24, "Young's_modulus_in_GPa": 64}, "structure": {"origin_choice": 2, "cell": {"a": 10.73}, "sites": [["Cd", "8a", 0.125, 0.125, 0.125], ["Cr", "16d", 0.5, 0.5, 0.5], ["Se", "32e", 0.2651, 0.2651, 0.2651]], "relaxed_in": "vdW-DF-cx", "starting_structure": "a measured one from the Crystallography Open Database"}, "notes_on_the_results": {"notes": ["Elastic constants in GPa (atoms relaxed under strains of about 1%): C₁₁ = 93.0, C₁₂ = 63.5, C₄₄ = 32.4.", "A polycrystal, by Hill's mean: bulk modulus 73.3 GPa, shear modulus 23.7 GPa, Young's modulus 64.1 GPa, Poisson's ratio 0.35."]}, "run_times": {"this_calculation": ["The learned potential PET-OMat, finite-difference Hessian to precondition DFT's relaxation, 3 runs (14 atoms): 10 to 12 s each on 4 vCPUs (AMD EPYC), summing to 33 s.", "VASP, vdW-DF-cx relaxation in a fixed cell for the elastic constants, 3 runs (14 atoms, 8×8×8 k-mesh, spin-polarised): from 15 min (2 steps) to 54 min (3 steps) on 16 vCPUs (AMD EPYC), summing to 1.8 h.", "Together these used 29 vCPU-hours."]}}